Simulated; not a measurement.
{"formula": "NbPd2", "space_group": "Immm", "property": "pair of antisites", "of": {"defect": "Nb and Pd on each other's sites", "charge": 0}, "method": {"name": "r²SCAN supercell, relaxed in a fixed cell", "program": "dft", "known_error": "It wasn't checked against measurement; in our tests larger cells changed it by up to 0.52 eV, and may change it by more where the two atoms aren't neighbours or leave their sites."}, "notes": ["Two nearby atoms of unlike elements, from among Nb and Pd, were exchanged in a supercell of 48 atoms that repeats every 9.7 Å, and all atoms were relaxed in the fixed cell."], "structure": {"cell": {"a": 2.827, "b": 3.93, "c": 8.41}, "sites": [["Nb", "2a", 0, 0, 0], ["Pd", "4i", 0, 0, 0.3336]], "relaxed_in": "r²SCAN", "starting_structure": "a calculated one from the Materials Project"}, "values": {"energy_to_exchange_two_nearby_atoms_eV": 1.34}, "ground_state": {"method": "r²SCAN", "program": "dft", "energy_above_hull_meV_per_atom": 0, "magnetic_order": "none"}, "notes_on_the_results": {"notes": ["The cheapest pair is Nb–Pd (2.81 Å), whose exchange takes 1.34 eV.", "The mean distance to the atoms that were nearest to each site goes from 2.80 to 2.78 Å with Pd on Nb's site (3 Nb and 9 Pd, which end at 2.61 to 2.83 Å) and from 2.80 to 2.81 Å with Nb on Pd's site (8 Pd and 4 Nb, which end at 2.61 to 3.03 Å).", "A learned potential (PET-OMat) gave DFT its first guesses, and found no other low minimum by pushing the atoms around this pair, leaving aside any in which it goes back. DFT also relaxed that pair again after a random shake of the nearby atoms, which breaks any symmetry. That gave no clearly cheaper swap. Other minima may still be lower. Also relaxed: Nb–Pd (2.80 Å), 0.72 eV higher."]}, "run_times": {"this_property": ["The learned potential PET-OMat, relaxations of a supercell with an antisite pair, 2 runs (48 atoms, 1 defect position): 15 to 28 s each on 16 vCPUs.", "r²SCAN relaxation in a fixed cell, 3 runs (48 atoms, 3×3×3 k-mesh): from 64 s (4 steps) to 2.0 min (6 steps) on 16 vCPUs, summing to 4.4 min.", "r²SCAN relaxation in a fixed cell, 2 runs (48 atoms, 3×3×3 k-mesh): 2.8 min (5 steps) and 3.7 min (4 steps) on 4 vCPUs (Intel Xeon).", "r²SCAN single point, 5 runs: from 14 s (3 atoms, 3,072 k-points) to 5.2 min (48 atoms, 3×3×3 k-mesh, spin-polarised) on 16 vCPUs, summing to 14 min.", "r²SCAN single point, 4 runs: from 4 s (3 atoms, 432 k-points) to 11 min (48 atoms, 192 k-points) on 4 vCPUs, summing to 24 min.", "Together these used 7.1 vCPU-hours.", "Its runs, timed or not, include those on the perfect crystal."]}}